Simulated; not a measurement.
{"step": "CF3CCHC(CF2)O* → CF2CCHC(CF2)O* + F*", "face": "θ-CuAl₂(101)", "about": "Part of a network of reactions for the thermal atomic layer deposition of CuAl2 on itself. The slab was cut from the crystal at rev-vdW-DF2's lattice (a = 6.044, c = 4.870 Å), and is 6.3 Å thick, with its lowest 42% of atoms held and Al and Cu outermost. In rev-vdW-DF2 its surface energy is 20% above that of the lowest face that was tried, (001), at chemical potentials midway between those of the film's equilibria with its two neighbouring solids. In rev-vdW-DF2's tests of this slab with Cl, CO and an adatom, a finer k-mesh than the energies' moved an energy of adsorption by up to 0.03 eV (2.5%), a wider cell (where the site was the same) by 0.01 eV (1.1%), and more held layers by 0.11 eV (10.4%), where the percentages are of those energies' mean size. By rev-vdW-DF2's static energies this ending would take up more Al even at the film's Al-poor limit, so a lone fragment here binds to a face that would probably be partly covered. The film is taken to be this form of the crystal, though it may grow in another, or be amorphous.", "method": "Plane-wave PAW DFT in our DFT code. rev-vdW-DF2 made the structures and vibrations, from starts that learned potentials proposed, and r²SCAN+rVV10, optB88-vdW and RPBE are single points on those structures. optB88-vdW is close kin to rev-vdW-DF2, so their agreement shows little, and RPBE has no dispersion, so it binds large fragments too weakly. A star marks what is adsorbed. Each fragment is alone in its cell on a clean face, where a film that grows is crowded and rough. Energies are electronic, with no zero-point energy unless they say so. The slab is Al64Cu32, with its lowest 40 atoms held, in a cell of 1.88 nm² by 22.5 Å, with a dipole correction. Its k-mesh is 2×2 shifted for structures and 2×2 shifted for energies, which are extrapolated from a Gaussian smearing of 0.2 eV. Each energy had a search for lower electronic states. rev-vdW-DF2's also tested for a magnet, and the other methods have spin only where it found one. Wavenumbers are with the slab held still, so by the reduced mass the stretch of a bond to one of its atoms is too low, by up to about half where that atom is much the lighter. Reactants and products are each at their lowest found, and apart, from runs that aren't among those timed here. Atoms count as bonded within 1.22 times the sum of their covalent radii plus 0.1 Å, and hollows of different stacking aren't told apart.", "search": "The learned potential PET-MAD began 18 scans and 40 guesses with the bonds half made, and refined the lowest, which it also tried at 24 other places. Another learned potential climbed from 32 copies of the lowest tops. DFT tried 4 of the lowest paths, and a lower one may exist. Moves between sites and conformers are taken to be faster than the step. One calculator jumped between all these structures, which is the likely cause of any warning on its trajectory's energy.", "known_errors": ["Against 15 barriers of small molecules on Ru, Rh, Ir and NiAl, derived from measurements (three are those of functionals that match molecular beams, one of them RPBE), the mean absolute error was 0.41 eV (46% of the mean size) in rev-vdW-DF2, 0.50 (55%) in r²SCAN+rVV10, 0.35 (39%) in optB88-vdW and 0.16 (18%) in RPBE. On average rev-vdW-DF2 put the 7 from the gas 0.56 eV (77%) too low, the 5 splittings on the surface 0.29 eV (31%) too low and the 3 recombinations 0.28 eV (22%) too high. In rev-vdW-DF2, 29 differences between them of over 0.2 eV (0.87 on average) were 58% off, and 86% had the right sign. So rev-vdW-DF2 missed our pass mark (0.2 eV and 25%, with differences under 50% off and 85% right in sign). RPBE met it. Trends between faces are barely tested. No measured case had a halogen, a precursor or a large ligand, or was on Mo or a silicide.", "A random 162 steps were searched again on PET-MAD alone, about three times as hard and from another seed. In rev-vdW-DF2 its top was over 0.1 eV lower (about 14% of a typical barrier) in 24, and that much higher in 11. Only 10 of the lower ones were converged saddles that lead to the products, and those were at most 0.5 eV lower.", "As a test of the program alone, VASP made r²SCAN+rVV10 single points on the same structures for 1099 steps of smaller fragments without spin. Its barriers differed from our DFT code's by a mean 0.004 eV (0.6% of their mean size), and by at most 0.03."], "outcome": "The top is a saddle that was converged on DFT's forces, with a negative curvature along its mode. DFT relaxations from its two sides gave the structures before and after it. Those could stop at 0.05 eV/Å, so either may be a shelf and no true minimum.", "top_above_the_reactants_eV": {"rev-vdW-DF2": 0.23, "r²SCAN+rVV10": 0.2, "optB88-vdW": 0.22, "RPBE": 0.29, "range": "0.09 eV, 38% of their mean size (0.03 eV without RPBE)"}, "reaction_energy_eV": {"rev-vdW-DF2": -1.23, "r²SCAN+rVV10": -1.23, "optB88-vdW": -1.29, "RPBE": -1.52, "range": "0.29 eV, 22% of their mean size (0.06 eV without RPBE)", "signs": "agree"}, "rates": {"about": "By transition-state theory, at kT/h over the highest in free energy of the top and the two sides, with no tunnelling, diffusion or count of equivalent paths. Where two fragments meet, a constant is per site, and is to be multiplied by both coverages. The adsorbate's atoms vibrate harmonically on a rigid slab, with imaginary modes and those under 50 cm⁻¹ raised to that, which understates the entropy of what is loosely bound.", "°C": [200, 300, 400], "forward": {"rev-vdW-DF2_zero_point_change_to_the_top_eV": -0.03, "rev-vdW-DF2_prefactor_over_the_top_at_300_°C_per_s": "1.9e+12", "log10_rate_constant_per_s": {"rev-vdW-DF2": [10.1, 10.5, 10.8], "r²SCAN+rVV10": [10.4, 10.7, 11.0], "optB88-vdW": [10.2, 10.6, 10.9], "RPBE": [9.5, 10.0, 10.4], "range": [0.9, 0.7, 0.6], "range_without_RPBE": [0.3, 0.2, 0.2]}}, "backward": {"rev-vdW-DF2_zero_point_change_to_the_top_eV": 0.0, "rev-vdW-DF2_prefactor_over_the_top_at_300_°C_per_s": "2.7e+11", "log10_rate_constant_per_s": {"rev-vdW-DF2": [-4.1, -1.4, 0.5], "r²SCAN+rVV10": [-3.8, -1.1, 0.7], "optB88-vdW": [-4.6, -1.8, 0.1], "RPBE": [-7.7, -4.4, -2.1], "range": [3.9, 3.3, 2.8], "range_without_RPBE": [0.8, 0.7, 0.6]}}}, "in_rev-vdW-DF2": {"apart": {"CF3CCHC(CF2)O*": "O to 2 Al; C to 1 Al and 1 Cu; C to 1 Al", "F*": "F to 1 Al", "CF2CCHC(CF2)O*": "O to 2 Al; C to 1 Al (×2)"}, "along_the_path": {"before": {"eV_against_the_top_on_the_structures_mesh": -0.24, "parting_C6–F7_Å": 1.38, "bonded": "O to 2 Al; C to 1 Al and 1 Cu; C to 1 Al"}, "top": {"eV_against_the_top_on_the_structures_mesh": 0.0, "parting_C6–F7_Å": 1.62, "bonded": "O to 2 Al; C to 1 Al and 1 Cu; F to 1 Al; C to 1 Al"}, "after": {"eV_against_the_top_on_the_structures_mesh": -1.28, "parting_C6–F7_Å": 3.32, "bonded": "O to 2 Al; C to 1 Al and 1 Cu; F to 2 Al; C to 1 Al"}}, "at_the_top": {"bonds_to_the_slab_Å": {"O1–Al(s)": [1.86, 1.95], "C5–Al(s)": [2.02], "C5–Cu(s)": [2.07], "F7–Al(s)": [2.04], "C10–Al(s)": [2.06]}, "own_bonds_Å": {"O1–C2": 1.42, "C2–C3": 1.35, "C3–C5": 1.44, "C5–C6": 1.44, "C6–F7": 1.62, "C6–F8": 1.34, "C6–F9": 1.33, "C2–C10": 1.48, "C10–F11": 1.38, "C10–F12": 1.44}, "bader_charge_e": -2.99, "bader_charges_e": {"O1": -1.5, "C2": 0.35, "C3": 0.03, "C5": -0.66, "C6": 1.43, "F7": -0.69, "F8": -0.64, "F9": -0.62, "C10": 0.51, "F11": -0.64, "F12": -0.63}, "work_function_eV": {"clean": 4.58, "with_it": 4.78}, "d_band_centre_of_the_bonded_atoms_when_clean_eV": -3.3, "largest_move_of_a_slab_atom_Å": 0.72, "wavenumbers_cm-1": "180i 48 65 82 94 141 178 183 192 214 248 270 308 354 371 393 451 479 521 560 593 616 711 737 800 866 874 906 1014 1101 1134 1180 1246 1318 1563 3057", "structure_Å": "O1 0.00 0.00 -0.14; C2 -0.16 -0.57 1.15; C3 0.94 -0.91 1.86; H4 0.76 -1.33 2.86; C5 2.28 -0.78 1.35; C6 3.36 -0.67 2.31; F7 4.26 0.49 1.64; F8 4.29 -1.63 2.44; F9 3.10 -0.20 3.53; C10 -1.57 -0.76 1.56; F11 -1.64 -1.63 2.62; F12 -2.09 0.47 2.08; Al(s) 0.60 -0.99 -1.71; Al(s) -0.29 1.82 -0.39; Cu(s) 2.42 -2.14 -0.20; Al(s) 2.91 0.69 0.13; Al(s) -2.63 -1.27 -0.13"}}, "notes": ["Whatever has over nine atoms other than H is in a wider cell than the rest. Each energy is taken against its own cell's clean slab."], "run_times": ["a search for a fragment's poses with the learned potential PET-MAD (108 atoms): 1,023 s on 16 vCPUs (AMD EPYC).", "a search for a step's saddles with the learned potential PET-MAD (108 atoms): 1,303 s on 16 vCPUs (AMD EPYC).", "rev-vdW-DF2 search for a saddle and its ends in our DFT code, with the learned potential PET-MAD choosing the steps, 2 runs (108 atoms): 887 to 985 s each on 16 vCPUs (AMD EPYC).", "rev-vdW-DF2 relaxation of a slab in our DFT code (96 atoms): 142 s on 16 vCPUs (Intel Xeon).", "rev-vdW-DF2 single point on a slab in our DFT code, with a search for lower electronic states, 3 runs (96 to 108 atoms): 22 to 268 s each on 16 vCPUs (AMD EPYC, Intel Xeon).", "r²SCAN+rVV10 single point on a slab in our DFT code, with a search for lower electronic states, 2 runs (96 to 108 atoms): 81 to 232 s each on 16 vCPUs (AMD EPYC, Intel Xeon).", "optB88-vdW single point on a slab in our DFT code, with a search for lower electronic states, 2 runs (96 to 108 atoms): 56 to 64 s each on 16 vCPUs (AMD EPYC, Intel Xeon).", "RPBE single point on a slab in our DFT code, with a search for lower electronic states, 2 runs (96 to 108 atoms): 20 to 80 s each on 16 vCPUs (AMD EPYC, Intel Xeon).", "searches for saddles and their ends with a learned potential, and not DFT (108 atoms): 34 s on one shared H100.", "rev-vdW-DF2 force constants of an adsorbate by finite differences in our DFT code, 2 runs (108 atoms): 793 to 1,397 s each on 16 vCPUs (AMD EPYC, Intel Xeon)."]}